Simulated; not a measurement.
{"formula": "ZrAgInSn", "space_group": "Pmmm", "property": "relaxed structure and formation energy", "method": {"name": "r²SCAN", "program": "dft", "known_error": "On alloys and other crystals with few anions or none in our tests, it missed measured formation enthalpies by 0.05 eV per atom and volumes by 1.5% on average. Its competing phases and elements may have used any of our builds. Put on one zero, their energies agreed within 0.13 meV per atom in nine of ten, but about one magnetic run in fifty ended in another state."}, "notes": ["A learned potential took the relaxation's first steps, and DFT finished it. No distortion of lower symmetry was looked for, except any that an order of spins or orbitals brings, so the crystal may be unstable against one.", "The values with spin–orbit coupling rest on a further run, with no atom moved. All the others leave it out.", "The hull is built from a list of measured and predicted phases of these elements, in the same method. Most of those were relaxed by a learned potential and then loosely by DFT, which in a few left the potential's cell as it was.", "In our tests the cohesive energies of 22 transition metals missed by 0.4 eV per atom on average, and a compound carries its elements' errors in proportion.", "The states at the Fermi level are averaged over about 0.1 eV.", "Our list of phases has no other structure of this formula, so none was compared.", "r²SCAN puts grey tin, the reference for Sn, about 0.1 eV per atom too far below white tin, the metal (against the real difference in Mehl et al., arXiv:2010.07168). So a metal's formation energy can be about 0.1 eV too high for each Sn atom, as our fit to measured intermetallics also finds, with a wide scatter. That changes its energy above the hull only where elemental Sn is a competing phase."], "values": {"formation_energy_eV_per_atom": -0.283, "energy_above_hull_meV_per_atom": 52, "cohesive_energy_eV_per_atom": 3.84, "band_gap_eV": 0.0, "states_at_fermi_level_per_eV_per_atom": 0.35, "unenhanced_sommerfeld_coefficient_mJ_per_K2_per_mol_of_atoms": 0.83, "density_g_per_cm3": 8.56, "volume_Å3_per_atom": 20.98, "magnetic_order": "none", "formation_energy_with_spin_orbit_eV_per_atom": -0.285, "band_gap_with_spin_orbit_eV": 0.0, "states_at_fermi_level_with_spin_orbit_per_eV_per_atom": 0.35, "dimensions_of_bonding": 3, "is_polar": false, "nearest_neighbours_Å": {"Ag–In": 3.03, "Zr–Sn": 3.03}, "neighbours": {"Zr": "4 Sn at 3.03 Å, 4 In at 3.09 Å and 4 Ag at 3.17 Å [cuboctahedron]", "Ag": "4 In at 3.03 Å, 4 Sn at 3.09 Å and 4 Zr at 3.17 Å [cuboctahedron]", "In": "4 Ag at 3.03 Å, 4 Zr at 3.09 Å and 4 Sn at 3.17 Å [cuboctahedron]", "Sn": "4 Zr at 3.03 Å, 4 Ag at 3.09 Å and 4 In at 3.17 Å [cuboctahedron]"}, "lowest_mixture_of_other_formulas": [{"formula": "Ag3In", "space_group": "Pmmn", "share_of_atoms": 0.286, "formation_energy_eV_per_atom": -0.054, "structure_is_by_analogy": true}, {"formula": "Zr2AgIn5", "space_group": "Pbam", "share_of_atoms": 0.286, "formation_energy_eV_per_atom": -0.345, "structure_is_by_analogy": true}, {"formula": "ZrSn2", "space_group": "Fddd", "share_of_atoms": 0.268, "formation_energy_eV_per_atom": -0.434, "structure_is_from": "the Materials Project"}, {"formula": "Zr5Sn4", "space_group": "P6_3/mcm", "share_of_atoms": 0.161, "formation_energy_eV_per_atom": -0.65, "structure_is_from": "the Materials Project"}], "energy_above_that_mixture_meV_per_atom": 52}, "structure": {"cell": {"a": 4.177, "b": 4.398, "c": 4.568}, "sites": [["Zr", "1a", 0, 0, 0], ["Ag", "1g", 0, 0.5, 0.5], ["In", "1d", 0.5, 0, 0.5], ["Sn", "1f", 0.5, 0.5, 0]], "relaxed_in": "r²SCAN", "before_relaxation": {"source": "a calculated one from the Alexandria database", "space_group": "Pmmm", "cell": {"a": 4.196, "b": 4.41, "c": 4.621}, "sites": [["Zr", "1a", 0, 0, 0], ["Ag", "1g", 0, 0.5, 0.5], ["In", "1d", 0.5, 0, 0.5], ["Sn", "1f", 0.5, 0.5, 0]]}}, "notes_on_the_results": {"notes": ["The formation energy is relative to ω-Zr (lower in r²SCAN than its usual form), fcc Ag, tetragonal In and grey Sn.", "No lower state came from starting with parallel or opposed spins."]}, "run_times": {"relaxation_and_ground_state": ["The learned potential PET-MAD, first guess at the structure, which DFT may not use (4 atoms): 13 s on 4 vCPUs (AMD EPYC).", "r²SCAN single point, 11 runs: from 6 s (4 atoms, 392 k-points, light settings) to 17 s (8 atoms, 196 k-points, spin-polarised, light settings) on 4 vCPUs (AMD EPYC), summing to 1.9 min.", "r²SCAN relaxation (4 atoms, 432 k-points, 5 steps): 14 s on 4 vCPUs (AMD EPYC).", "r²SCAN relaxation (4 atoms, 2,420 k-points, 5 steps): 18 s on 16 vCPUs (AMD EPYC).", "r²SCAN single point with band energies (4 atoms, 504 k-points, bands at 426 k-points): 16 s on 4 vCPUs (AMD EPYC).", "r²SCAN single point with density of states (4 atoms, 2,000 k-points): 30 s on 4 vCPUs (AMD EPYC).", "r²SCAN+SOC single point with density of states (4 atoms, 2,000 k-points): 25 s on 16 vCPUs (AMD EPYC).", "Together these used 24 vCPU-minutes."]}}